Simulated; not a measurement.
{"formula": "TiNb2S6", "space_group": "C2/m", "property": "relaxed structure and formation energy", "method": {"name": "r²SCAN+rVV10", "program": "dft", "known_error": "On layered crystals in our tests, it missed measured formation enthalpies by 0.08 eV per atom and volumes by 1.9% on average. Its competing phases and elements may have used any of our builds. Put on one zero, their energies agreed within 0.13 meV per atom in nine of ten, but about one magnetic run in fifty ended in another state."}, "notes": ["A learned potential took the relaxation's first steps, and DFT finished it. No distortion of lower symmetry was looked for, except any that an order of spins or orbitals brings, so the crystal may be unstable against one.", "The hull is built from a list of measured and predicted phases of these elements, in the same method. Most of those were relaxed by a learned potential and then loosely by DFT, which in a few left the potential's cell as it was.", "In our tests the cohesive energies of 22 transition metals missed by 0.4 eV per atom on average, and a compound carries its elements' errors in proportion.", "The states at the Fermi level are averaged over about 0.1 eV.", "A label such as S1 counts that element's sites, in the structure's order.", "The formation energy is relative to ω-Ti (lower in r²SCAN+rVV10 than its usual form), bcc Nb and orthorhombic S₈.", "Our list of phases has no other structure of this formula, so none was compared."], "structure": {"cell": {"a": 13.116, "b": 3.378, "c": 8.285, "beta": 108.32}, "sites": [["Ti", "2a", 0, 0, 0], ["Nb", "4i", 0.3321, 0, 0.6669], ["S", "4i", 0.0259, 0, 0.3042], ["S", "4i", 0.3101, 0, 0.3587], ["S", "4i", 0.3631, 0, 0.9756]], "relaxed_in": "r²SCAN+rVV10", "before_relaxation": {"source": "a calculated one from the Alexandria database", "space_group": "C2/m", "cell": {"a": 14.075, "b": 3.385, "c": 8.782, "beta": 113.28}, "sites": [["Ti", "2a", 0, 0, 0], ["Nb", "4i", 0.3326, 0, 0.6676], ["S", "4i", 0.0305, 0, 0.2942], ["S", "4i", 0.3046, 0, 0.3681], ["S", "4i", 0.3687, 0, 0.967]]}}, "values": {"formation_energy_eV_per_atom": -1.292, "energy_above_hull_meV_per_atom": 32, "cohesive_energy_eV_per_atom": 5.39, "band_gap_eV": 0.0, "states_at_fermi_level_per_eV_per_atom": 0.49, "unenhanced_sommerfeld_coefficient_mJ_per_K2_per_mol_of_atoms": 1.16, "density_g_per_cm3": 4.06, "volume_Å3_per_atom": 19.36, "magnetic_order": "none", "dimensions_of_bonding": 2, "is_polar": false, "nearest_neighbours_Å": {"Ti–S": 2.43, "Nb–S": 2.46}, "neighbours": {"Ti": "6 S (4 at 2.43 and 2 at 2.44 Å) [TiS₆ octahedron, angles 87 to 93°]", "Nb": "6 S (1 at 2.46, 2 at 2.47 and 3 at 2.48 Å) [NbS₆ octahedron, angles 86 to 94°]", "S1": "1 Ti at 2.44 Å and 2 Nb at 2.47 Å", "S2": "3 Nb at 2.48 Å", "S3": "2 Ti at 2.43 Å and 1 Nb at 2.46 Å"}, "shortest_distances_of_other_pairs_Å": {"Nb–Nb": 3.38, "Ti–Ti": 3.38, "Ti–Nb": 3.39}, "lowest_mixture_of_other_formulas": [{"formula": "TiNb4S8", "space_group": "P6_3/mmc", "share_of_atoms": 0.481, "formation_energy_eV_per_atom": -1.45, "structure_is_from": "the Materials Project"}, {"formula": "NbS3", "space_group": "P2_1/m", "share_of_atoms": 0.296, "formation_energy_eV_per_atom": -0.973, "structure_is_from": "the Materials Project"}, {"formula": "TiS2", "space_group": "P-3m1", "share_of_atoms": 0.222, "formation_energy_eV_per_atom": -1.515, "structure_is_from": "the Materials Project"}], "energy_above_that_mixture_meV_per_atom": 32}, "notes_on_the_results": {"notes": ["Through its 6 S, Ti shares edges with 2 Ti and 4 Nb. Through its 6 S, Nb shares edges with 2 Ti and 4 Nb.", "The strongest bonds, judged by their lengths, form layers, and the shortest contact between those is S–S at 3.45 Å.", "No lower state came from starting with parallel or opposed spins. The first, coarse run had moments, which died in the relaxation."]}, "run_times": {"relaxation_and_ground_state": ["The learned potential PET-MAD, first guess at the structure, which DFT may not use (9 atoms): 11 s on 4 vCPUs (AMD EPYC).", "r²SCAN+rVV10 single point, 3 runs (9 atoms): from 11 s (225 k-points, light settings) to 12 s (240 k-points, light settings) on 4 vCPUs (AMD EPYC), summing to 35 s.", "r²SCAN+rVV10 single point, 9 runs (light settings): from 7 s (9 atoms, 225 k-points, spin-polarised) to 20 s (18 atoms, 120 k-points, spin-polarised) on 16 vCPUs (AMD EPYC), summing to 1.7 min.", "r²SCAN+rVV10 relaxation, 3 runs (9 atoms): from 13 s (480 k-points, 3 steps) to 33 s (225 k-points, spin-polarised, 9 steps) on 16 vCPUs (AMD EPYC), summing to 74 s.", "r²SCAN+rVV10 single point with band energies (9 atoms, 288 k-points, bands at 314 k-points): 11 s on 16 vCPUs (AMD EPYC).", "Together these used 53 vCPU-minutes."]}}